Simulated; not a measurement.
{"formula": "Ca3AsP", "space_group": "P2_1/c", "property": "dielectric response", "method": {"name": "r²SCAN perturbation theory for the field, and r²SCAN+rVV10 finite displacements for the vibrations, at 0 K", "program": "dft", "known_error": "In our tests against measurements, in r²SCAN, electronic permittivities of main-group and closed-shell compounds were typically 4% too high (65 crystals), and static ones under 20 were 4% off (85, mostly measured at room temperature)."}, "notes": ["In our tests on crystals that have gaps under 1.5 eV and no Pb or Bi, the electronic permittivity was up to 40% off.", "The indices and the reflectance, at normal incidence, hold well below the gap and above the vibrations, and the polarisability is by Clausius and Mossotti's relation. A single permittivity is a mean over directions, and the single index and the reflectance follow from the mean electronic permittivity. The principal indices are listed lowest first, and the birefringence is their spread.", "Tensors have x along a and y in the plane of a and b, and a Born tensor is that of the atom at its site's listed position, with a row for each direction of the field. An element's sites are numbered in the structure's order.", "The listed frequencies are harmonic, at Γ and transverse, with each degenerate set given once. Stability away from Γ wasn't calculated.", "The remaining notes are on the crystal's structure and ground state.", "The gap in r²SCAN+rVV10 is typically 20 to 30% too narrow, by our tests."], "caution": "Some of these results are doubtful; see the notes after them.", "values": {"static_permittivity": 15.8, "electronic_permittivity": 7.7, "ionic_permittivity": 8.14, "refractive_index": 2.77, "principal_refractive_indices": [2.746, 2.756, 2.822], "birefringence": 0.076, "reflectance_below_the_gap": 0.221, "electronic_polarisability_Å3_per_formula_unit": 21.7, "static_permittivity_tensor": [[14.3, 0, 0], [0, 16.7, 0], [0, 0, 16.5]], "electronic_permittivity_tensor": [[7.54, 0, -0.01], [0, 7.96, 0], [-0.01, 0, 7.59]], "born_charges_e": [{"site": "Ca1", "mean": 1.99, "tensor": [[1.62, -0.22, -0.07], [-0.31, 2.26, -0.06], [-0.09, -0.14, 2.1]]}, {"site": "Ca2", "mean": 2.14, "tensor": [[2.67, -0.08, 0.14], [-0.05, 1.96, 0.26], [0.24, 0.43, 1.79]]}, {"site": "Ca3", "mean": 2.12, "tensor": [[2.16, -0.04, -0.07], [-0.11, 1.98, -0.35], [-0.11, -0.34, 2.21]]}, {"site": "As", "mean": -3.03, "tensor": [[-3.08, -0.03, 0.08], [-0.07, -2.88, 0.15], [0.07, -0.01, -3.14]]}, {"site": "P", "mean": -3.22, "tensor": [[-3.36, 0, -0.08], [0.01, -3.33, 0.05], [-0.11, -0.04, -2.97]]}], "infrared_active_frequencies_cm-1": [81, 92, 94, 107, 118, 139, 140, 141, 156, 160, 163, 171, 172, 178, 178, 186, 196, 202, 207, 208, 219, 227, 245, 250, 269, 274, 278], "permittivity_that_each_adds": [0.49, 0.13, 0.23, 0.18, 0.1, 0.0, 0.07, 0.24, 0.95, 0.35, 0.06, 0.59, 0.62, 0.0, 1.42, 0.05, 0.03, 0.03, 0.19, 0.06, 0.15, 0.6, 0.23, 0.31, 0.0, 0.24, 0.83], "other_optical_frequencies_cm-1": [76, 96, 98, 106, 115, 124, 124, 129, 129, 138, 141, 144, 151, 152, 163, 172, 178, 179, 187, 200, 207, 208, 226, 227, 231, 261, 264, 269, 300, 301], "highest_polar_longitudinal_frequency_cm-1": 331}, "structure": {"cell": {"a": 8.356, "b": 7.879, "c": 8.093, "beta": 98.26}, "sites": [["Ca", "4e", 0.0609, 0.0098, 0.222], ["Ca", "4e", 0.2769, 0.1103, 0.5876], ["Ca", "4e", 0.3758, 0.6962, 0.4969], ["As", "4e", 0.4169, 0.0746, 0.262], ["P", "4e", 0.056, 0.7187, 0.0111]], "relaxed_in": "r²SCAN+rVV10", "starting_structure": "a calculated one from the Alexandria database"}, "ground_state": {"method": "r²SCAN+rVV10", "program": "dft", "energy_above_hull_meV_per_atom": 36, "magnetic_order": "none"}, "notes_on_the_results": {"notes": ["The least direct gap is only 1.24 eV in r²SCAN+rVV10, whose gaps are usually too narrow, so the electronic permittivity and the figures that grow with it may be too large. In our tests r²SCAN's ε∞ was 7% above measurement in GaAs, but 29% in Cu₂O, whose band edge has d states.", "Of the 8.14 that the ions add to the mean permittivity, 1.42 comes from the vibration at 178 cm⁻¹ (kinetic energy 42% Ca, 39% As and 18% P), 0.95 from that at 156 cm⁻¹ (59% Ca and 40% As) and 0.83 from that at 278 cm⁻¹ (76% P and 24% Ca). The lowest vibration that adds 0.1 or more is at 81 cm⁻¹ (60% Ca, 22% P and 18% As), and adds 0.49. The polar vibrations' mean frequency, weighted by what each adds and taken over inverse squares, is 154 cm⁻¹.", "The lowest optical vibration's kinetic energy is 57% As and 43% Ca, and the highest one's 67% P and 33% Ca.", "The structure's symmetry forbids piezoelectricity."]}, "run_times": {"this_property": ["r²SCAN+rVV10 finite-difference Γ-point phonons with their ground state (20 atoms, 48 k-points): 7.1 min on 16 vCPUs (Intel Xeon).", "r²SCAN DFPT permittivity and Born charges with their ground state (20 atoms, 48 k-points, further k-points of its own for the field's response): 54 s on 16 vCPUs (AMD EPYC).", "Together these used 2.1 vCPU-hours."]}}